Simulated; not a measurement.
{"formula": "K3Nb2AsSe11", "space_group": "Cc", "property": "relaxed structure and ground state", "method": {"name": "r²SCAN0", "program": "dft", "in_general": "The crystal is relaxed with density functional theory in a plane-wave PAW code, using r²SCAN0, a hybrid of r²SCAN with a quarter of exact exchange, with spin. DFT starts from a learned potential's guess (PET-MAD or PET-OMat) where that lies near the starting structure, and from the starting structure too where the guess goes far. A few collinear magnetic orders are tried wherever a moment survives, and the relaxation keeps the starting symmetry unless such an order lowers it. All this is at 0 K, for perfectly ordered crystals, without zero-point energy, spin–orbit coupling, a Hubbard U or long-range dispersion forces. Here r²SCAN relaxes each crystal first and searches its magnetic orders. r²SCAN0 then relaxes it again on a coarser k-mesh, and its energy is corrected to the usual mesh by the change that r²SCAN shows between the two. In HSE06, where we tested it, that leaves an error of about 2 meV per atom in an insulator, and up to 20 in a metal. Where both functionals give a crystal no moments and a gap of over 0.15 eV, and r²SCAN shows that the coarser mesh displaces its structure, that is corrected in the same way.", "caveats": ["Here k is in the reciprocal axes of the conventional cell. r²SCAN0 is meant for wide gaps. In our tests, those that it put under 5 eV were 0.8 eV too wide on average."]}, "values": {"volume_Å3_per_atom": 28.81, "density_g_per_cm3": 4.23, "formation_energy_eV_per_atom": -0.912, "band_gap_eV": 2.88, "least_direct_gap_eV": 2.94, "magnetic_order": "none"}, "structure": {"cell": {"a": 15.037, "b": 13.174, "c": 10.047, "beta": 100.15}, "sites": [["K", "4a", 0, 0.0677, 0], ["K", "4a", 0.1171, 0.4184, 0.7541], ["K", "4a", 0.2482, 0.0736, 0.6626], ["Nb", "4a", 0.2002, 0.2265, 0.2741], ["Nb", "4a", 0.3883, 0.2917, 0.0922], ["As", "4a", 0.4637, 0.1501, 0.8253], ["Se", "4a", 0.0382, 0.1688, 0.6775], ["Se", "4a", 0.0915, 0.3055, 0.0737], ["Se", "4a", 0.1191, 0.3475, 0.4253], ["Se", "4a", 0.1313, 0.0774, 0.3305], ["Se", "4a", 0.2061, 0.2012, 0.0185], ["Se", "4a", 0.3019, 0.4579, 0.025], ["Se", "4a", 0.3081, 0.4044, 0.2459], ["Se", "4a", 0.33, 0.2499, 0.481], ["Se", "4a", 0.3689, 0.1608, 0.299], ["Se", "4a", 0.3972, 0.3116, 0.8351], ["Se", "4a", 0.4035, 0.0965, 0.0203]], "relaxed_in": "r²SCAN0", "starting_structure": "a measured one from the Crystallography Open Database", "before_relaxation": {"space_group": "Cc", "cell": {"a": 14.944, "b": 12.916, "c": 9.945, "beta": 100.48}, "sites": [["K", "4a", 0, 0.0692, 0], ["K", "4a", 0.1208, 0.4221, 0.7505], ["K", "4a", 0.2489, 0.078, 0.6702], ["Nb", "4a", 0.2021, 0.2239, 0.2709], ["Nb", "4a", 0.3884, 0.2899, 0.0876], ["As", "4a", 0.4673, 0.15, 0.8173], ["Se", "4a", 0.0402, 0.171, 0.6713], ["Se", "4a", 0.091, 0.3084, 0.0701], ["Se", "4a", 0.1225, 0.3463, 0.427], ["Se", "4a", 0.1291, 0.0753, 0.3299], ["Se", "4a", 0.2063, 0.2005, 0.0109], ["Se", "4a", 0.3021, 0.4624, 0.0239], ["Se", "4a", 0.3104, 0.4042, 0.2477], ["Se", "4a", 0.3349, 0.2446, 0.4818], ["Se", "4a", 0.3718, 0.1534, 0.2936], ["Se", "4a", 0.3966, 0.3143, 0.8261], ["Se", "4a", 0.4023, 0.0913, 0.0114]]}}, "measured": ["Measured at an unlisted temperature: a = 14.944 Å, b = 12.916 Å, c = 9.945 Å and β = 100.48° (Do and Kanatzidis, Journal of Alloys and Compounds 381, 41, 2004; COD 1536467). The relaxed volume is 3.8% larger. In the measured cell, the relaxed fractional coordinates put every atom within 0.13 Å of its measured place."], "notes_on_the_results": {"notes": ["Relaxed K₃Nb₂AsSe₁₁: space group Cc, 34 atoms in the primitive cell, 28.81 Å³ per atom, 4.23 g/cm³", "Neighbours: K1 has 10 Se at 3.36 to 3.95 Å [1 more Se at 4.25 Å]. K2 has 10 Se at 3.44 to 4.05 Å and 1 As at 3.97 Å [1 more Se at 4.23 Å]. K3 has 10 Se at 3.31 to 4.10 Å and 1 As at 3.51 Å [2 more Se at 4.51 to 4.57 Å]. Nb1 has 7 Se at 2.34 to 2.89 Å [distorted NbSe₇ pentagonal bipyramid]. Nb2 has 7 Se at 2.32 to 2.96 Å [distorted NbSe₇ pentagonal bipyramid]. As has 3 Se (1 at 2.36, 1 at 2.38 and 1 at 2.40 Å) and 2 K at 3.51 and 3.97 Å. Se1 and Se4 have 1 Nb at 2.32 to 2.34 Å and 4 K at 3.31 to 3.64 Å. Se2 has 1 Se at 2.35 Å, 1 Nb at 2.58 Å (Se–Se–Nb 64°) and 3 K (1 at 3.45, 1 at 3.62 and 1 at 4.05 Å). Se3 has 1 As at 2.38 Å, 1 Nb at 2.64 Å (As–Se–Nb 106°) and 2 K at 3.44 and 3.53 Å. Se5 has 1 Se at 2.35 Å, 2 Nb at 2.61 and 2.96 Å and 4 K at 3.54 to 4.10 Å. Se6 and Se8 have 1 Se at 2.31 to 2.33 Å, 1 Nb at 2.57 to 2.61 Å (Se–Se–Nb 64 to 65°) and 2 K at 3.32 to 3.57 Å. Se7 and Se9 have 1 Se at 2.31 to 2.33 Å, 2 Nb at 2.59 to 2.89 Å and 2 K at 3.52 to 3.98 Å. Se10 has 1 As at 2.36 Å, 1 Nb at 2.62 Å (As–Se–Nb 93°) and 2 K at 3.95 and 4.06 Å. Se11 has 1 As at 2.40 Å, 1 Nb at 2.69 Å (As–Se–Nb 90°) and 3 K (1 at 3.64, 1 at 3.70 and 1 at 3.94 Å). The shortest Nb–Nb distance is 3.73 Å.", "Formation energy: −0.912 eV per atom, from bcc K (space group Im-3m), bcc Nb (space group Im-3m), grey As (space group R-3m) and trigonal Se (space group P3_121).", "Magnetism: no moments.", "r²SCAN had relaxed the crystal to 28.91 Å³ per atom.", "Band gap (r²SCAN0): 2.88 eV, indirect, from the zone-boundary point k = (1, 0, 0) to a point near k = (0.89, 0.05, −0.54). At their nearest, the two edges' k-points lie 0.29 Å⁻¹ apart. The least direct gap is 2.94 eV, at a point near k = (0.72, 0, −0.58). On this structure r²SCAN's gap is 1.53 eV, from a point near k = (0, 0.64, 0) to a point near k = (0.89, 0.05, −0.54), and its least direct gap is 1.59 eV. Here k is in the reciprocal axes of the conventional cell. r²SCAN0 is meant for wide gaps. In our tests, those that it put under 5 eV were 0.8 eV too wide on average."]}, "run_times": {"this_calculation": ["The learned potential PET-MAD, first guess at the structure, which DFT may not use (34 atoms): 11 s on 4 vCPUs (AMD EPYC).", "r²SCAN single point, 3 runs (34 atoms): from 29 s (12 k-points, spin-polarised) to 61 s (45 k-points) on 16 vCPUs, summing to 2.3 min.", "r²SCAN single point (34 atoms, 9 k-points): 18 s on 4 vCPUs (AMD EPYC).", "r²SCAN relaxation (34 atoms, 12 k-points, 8 steps): 42 s on 16 vCPUs (AMD EPYC).", "r²SCAN0 relaxation (34 atoms, 9 k-points, 7 steps): 2.0 min on 32 vCPUs (AMD EPYC).", "r²SCAN single point with band energies, 3 runs (34 atoms, 12 k-points): from 46 s (bands at 43 k-points) to 2.3 min (bands at 54 k-points) on 16 vCPUs, summing to 4.0 min.", "r²SCAN0 single point with band energies (34 atoms, 8 k-points, bands at 4 k-points): 2.0 min on 32 vCPUs (AMD EPYC).", "Together these used 4.0 vCPU-hours."]}}